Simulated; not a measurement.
{"subject": "A step of wet etching: the Hf–O bond of Hf(OH)₃–OHf(OH)₃, attacked in water by H₂PO₄⁻, with 3 further water molecules", "context": "The cluster is a free molecule that stands for one site of HfO₂, with no lattice to hold it. A metal starts with at most four neighbours here, fewer than it has in many solids, and so may react far more easily than its film. Its levels include its uptake of water, which is taken to be fast, so they aren't like for like with a nonmetal's. It can take up only the case's own few waters, which it shares with any second metal, so it may still have too few. The etchant is met in hot phosphoric acid. Clusters and etchants are crossed systematically, so this needn't be a workable etch, and one step's rate isn't a film's etch rate.", "cluster_smiles": "[OH][Hf]([OH])([OH])[O:2][Hf:1]([OH])([OH])[OH]", "etchant_smiles": "[O-:3]P(O)(O)=O", "numbered_atoms": "1 is the centre, 2 leaves it, and 3 or an atom like it attacks. Protons on N, O, S and halogens are free to move, so the names are of the starting forms.", "total_charge": -1, "method": {"search": "A learned potential (OrbMol-v2), with a correction for the solvent that we fitted to DFT, searched at random for the complexes, intermediates and saddles, with protons passing directly or by way of the other molecules. It kept only paths on which the named etchant breaks the named bond, though a water may bind the centre too, and which leave the cluster's other bonds whole. So an attack by another of the molecules, on another bond or on a capping group may be faster. It also left out structures with a further bridge to a metal, which can be much lower. Most of that search ran on a quicker network that we taught to copy the potential, which then refined the lowest. A second search tried more of the waters on each metal, and other ways of sharing them and their protons, at the minima and saddles of the likelier paths, and a third did so again at those that then seemed to decide the barrier. DFT converged those that seemed clearly lower, and ωB97M-V chose among them. B3LYP-D4 binds each of a metal's ligands about 10 kJ/mol more weakly than ωB97M-V. That, and its liking for H₃O⁺, were then allowed for in choosing those forms, the paths and the side wells. All structures are closed shells, so no path by way of radicals, or of the solid's own electrons and holes, was searched.", "structures_and_vibrations": "B3LYP-D4 in PySCF, in a C-PCM continuum of water with SMD's radii (but at least 2 Å for metals), then converged the lowest candidates, followed each saddle downhill to both its ends by relaxations in short steps, and gave the vibrations, by differences of its forces. Its basis is def2-SVP on H to F, and def2-TZVP on heavier atoms without the main groups' f functions, with diffuse functions on N, chalcogens and halogens. Every structure, vibration and energy here is from DFT or beyond. ", "energies": "Final energies are single points by PySCF, in the def2-TZVPD basis with density fitting, in SMD's continuum of water at 25 °C, with SMD18's radii for Br and I and at least 2 Å for each metal. Elements past Kr have def2's scalar-relativistic core potentials, and there is no other relativity, no spin–orbit coupling and no counterpoise correction. The second continuum is C-PCM, with 1.2 times the van der Waals radii (1.32 Å for H, and at least 2.4 Å for metals) and no surface tensions. The values in a vacuum are on the same structures. There most ions with two or more negative charges don't bind their last electrons, which only the basis holds in. CCSD(T) is a composite estimate of its basis limit in a vacuum, with ωB97M-V's solvation energy added: Hartree–Fock in quadruple zeta, MP2's correlation extrapolated from triple and quadruple zeta (both by PySCF), and Psi4's DLPNO-CCSD(T) less its local MP2 in triple zeta, with its normal cut-offs, but for a tight one on pairs and looser ones on triples. The bases are jun-cc-pV(n+d)Z for H, B to F and Al to Cl, cc-pwCVnZ for the d block, and aug-cc-pwCVnZ less its highest diffuse shell for the heavier p block, with core potentials from Cu on. The d block's outer cores and the heavier p block's d shells are correlated, and other cores are frozen. On 14 small reactions of ours, the local approximation was 0.014 eV (0.6% of their mean size) from canonical CCSD(T) on average, and at most 0.04 eV (3%), and bound every complex a little too weakly.", "charges_and_bond_orders": "Charges, Wiberg's bond orders (both in intrinsic atomic orbitals) and frontier levels are ωB97M-V's in SMD. Atoms are numbered by their lines in that point's own structure, and angles are in degrees.", "free_energies": "A free energy adds to each method's energy the zero-point and thermal terms of a rigid rotor and harmonic oscillator, with Grimme's free-rotor entropy for soft modes, at 1 mol/L. Each state is the lowest arrangement that was found for it, with no symmetry number or entropy of conformers, so values are for one bond. Changes of conformer and of hydrogen bonds, the moves of protons away from an intermediate's centre or within the reactants' and products' complexes, and a metal's uptake of water are all taken to be fast.", "barriers_and_rates": "The barrier is the largest rise in free energy along the path, from the separate reactants, their complex, or any intermediate that is reached before that rise's top. B3LYP-D4, with estimated thermal terms, judges which minima off the path are so reached. But where such a minimum seemed deep enough to raise the barrier, and its way in lay within about 30 kJ/mol of that top, ωB97M-V at 25 °C settles it for all methods. Every method's barrier is along the path that is lowest by ωB97M-V, which needn't be its own lowest. Rates are Eyring's, with no tunnelling or recrossing. The continuum is that of pure water at 25 °C at every temperature, which is a rough stand-in for a hot or concentrated bath, and its own entropy is counted in the energy. Bringing molecules together costs a gas's entropy here, so a barrier from the separate reactants probably grows too fast with temperature, by roughly 15 kJ/mol in 100 K, and these rates give no reliable activation energy."}, "known_errors": "These calculations missed their check against measurements, in every method. On 31 measured rates of molecules in water, ωB97M-V's barriers are 13 kJ/mol (17%) off on average, which is over a hundredfold in rate. It orders 49 of 53 clearly different pairs of molecules' rates rightly, but its differences are about as far off as the measured ones are large. Against 19 etch rates of Si, Ge and their compounds, each taken as one site's barrier, it's 27 kJ/mol (30%) off, and orders only 16 of 21 clear pairs rightly, so it doesn't predict selectivities. Its 22 activation energies are 30 kJ/mol (51%) too low on average. No molecule tested an oxidation, fluoride's attack on Si, or any bond of Si or Ge but Si–O, and nothing tested HfO₂, ZrO₂, a low-k film or any III–V compound but AlN. For metals, ωB97M-V's barriers are 15 kJ/mol (29%) too low on average for eight exchanges on dissolved Al and Ga. Against nine etch rates of metals' oxides they are 44 (54%) too low, and order only 8 of 14 clear pairs rightly. In our own tests, three new searches in place of the one, with an earlier and less thorough way of following them up, moved 102 barriers by 4 kJ/mol (6%) on average, 13 of them by over 10, and by at most 26. Converging and vibrating the structures again in a triple-zeta basis on every atom moved 21 smaller cases' barriers by 1.2 kJ/mol (1.4%) on average, and by at most 4. The forces leave out the grid's response. Adding it, on a finer grid, moved 34 structures' free energies by 0.3 kJ/mol on average (0.4% of a typical barrier), and by at most 3.", "separate_reactants": {"about": "The zero of every level is the cluster alone at 1 mol/L, and the etchant together with its waters at 1 mol/L, each in the continuum. Its metal has taken up no more water there, so the other levels include any that it then binds.", "cluster": {"centre": "Hf6", "centre's_charge": 1.86, "centre's_neighbours": [{"atoms": "Hf6–O5", "group": "O(Hf), which leaves", "length_ang": 1.968, "bond_order": 0.92, "charge": -0.86, "hydrogen_bonds_accepted": 0}, {"atoms": "Hf6–O7", "group": "OH", "length_ang": 1.984, "bond_order": 0.88, "charge": -0.87, "hydrogen_bonds_accepted": 0, "angle_from_the_leaving_atom": 113}, {"atoms": "Hf6–O8", "group": "OH", "length_ang": 2.009, "bond_order": 0.8, "charge": -0.87, "hydrogen_bonds_accepted": 1, "angle_from_the_leaving_atom": 103}, {"atoms": "Hf6–O9", "group": "OH", "length_ang": 1.998, "bond_order": 0.85, "charge": -0.88, "hydrogen_bonds_accepted": 0, "angle_from_the_leaving_atom": 109}], "highest_filled_eV": -10.87, "lowest_empty_eV": 0.514}, "etchant_with_its_waters": {"molecules": "H₂PO₄⁻ + 3 H₂O", "highest_filled_eV": -10.132}}, "mechanism": "binding first: the metal takes a new group, beside its waters or in place of one, and the bond breaks afterwards", "lowest_path_found": [{"point": "the reactants' complex", "molecules": "Hf₂H₁₂O₁₀ + H₂PO₄⁻", "free_energy_at_25_C_kJ_per_mol": {"ωB97M-V": -96.5, "PBE0-D3(BJ)": -77.8, "r²SCAN-D4": -93.1, "LC-ωPBE-D3(BJ)": -97.1, "ωB97M-V in C-PCM": -141.9}, "energy_without_thermal_terms_by_ωB97M-V_kJ_per_mol": -175.2, "centre": "Hf6", "centre's_charge": 1.74, "centre's_neighbours": [{"atoms": "Hf6–O5", "group": "OH(Hf), which leaves", "length_ang": 2.126, "bond_order": 0.53, "charge": -0.83, "hydrogen_bonds_accepted": 0}, {"atoms": "Hf6–O1", "group": "OH₂", "length_ang": 2.263, "bond_order": 0.36, "charge": -0.72, "hydrogen_bonds_accepted": 0, "angle_from_the_leaving_atom": 80}, {"atoms": "Hf6–O7", "group": "OH", "length_ang": 2.042, "bond_order": 0.74, "charge": -0.83, "hydrogen_bonds_accepted": 1, "angle_from_the_leaving_atom": 91}, {"atoms": "Hf6–O9", "group": "OH", "length_ang": 2.05, "bond_order": 0.72, "charge": -0.83, "hydrogen_bonds_accepted": 1, "angle_from_the_leaving_atom": 94}, {"atoms": "Hf6–O15", "group": "OH₂", "length_ang": 2.272, "bond_order": 0.35, "charge": -0.72, "hydrogen_bonds_accepted": 0, "angle_from_the_leaving_atom": 81}, {"atoms": "Hf6–O17", "group": "OH", "length_ang": 2.006, "bond_order": 0.87, "charge": -0.86, "hydrogen_bonds_accepted": 0, "angle_from_the_leaving_atom": 161}]}, {"point": "saddle 1", "what": "Between the two ends of its descents, Hf6–O14 forms.", "unstable_mode_per_cm": "68i", "that_mode_mostly_changes": ["Hf6–O14"], "free_energy_at_25_C_kJ_per_mol": {"ωB97M-V": -87.3, "PBE0-D3(BJ)": -69.3, "r²SCAN-D4": -86.2, "LC-ωPBE-D3(BJ)": -89.9, "ωB97M-V in C-PCM": -124.0}, "energy_without_thermal_terms_by_ωB97M-V_kJ_per_mol": -160.4, "centre": "Hf6", "centre's_charge": 1.82, "centre's_neighbours": [{"atoms": "Hf6–O5", "group": "OH(Hf), which leaves", "length_ang": 2.124, "bond_order": 0.54, "charge": -0.81, "hydrogen_bonds_accepted": 0}, {"atoms": "Hf6–O7", "group": "OH", "length_ang": 2.045, "bond_order": 0.73, "charge": -0.83, "hydrogen_bonds_accepted": 1, "angle_from_the_leaving_atom": 89}, {"atoms": "Hf6–O8", "group": "OH", "length_ang": 1.993, "bond_order": 0.89, "charge": -0.85, "hydrogen_bonds_accepted": 0, "angle_from_the_leaving_atom": 117}, {"atoms": "Hf6–O9", "group": "OH₂", "length_ang": 2.226, "bond_order": 0.4, "charge": -0.73, "hydrogen_bonds_accepted": 0, "angle_from_the_leaving_atom": 80}, {"atoms": "Hf6–O14", "group": "O(P)", "length_ang": 3.2, "bond_order": 0.06, "charge": -1.03, "hydrogen_bonds_accepted": 2, "angle_from_the_leaving_atom": 77}, {"atoms": "Hf6–O15", "group": "OH", "length_ang": 1.997, "bond_order": 0.86, "charge": -0.89, "hydrogen_bonds_accepted": 0, "angle_from_the_leaving_atom": 133}], "other_imaginary_modes_counted_as_real_per_cm": ["81i"]}, {"point": "intermediate 1", "what": "an intermediate with the bond whole, and a new group other than water on the metal", "molecules": "Hf₂H₁₄PO₁₄⁻", "free_energy_at_25_C_kJ_per_mol": {"ωB97M-V": -145.6, "PBE0-D3(BJ)": -117.7, "r²SCAN-D4": -137.7, "LC-ωPBE-D3(BJ)": -146.7, "ωB97M-V in C-PCM": -200.9}, "energy_without_thermal_terms_by_ωB97M-V_kJ_per_mol": -220.3, "centre": "Hf6", "centre's_charge": 1.7, "centre's_neighbours": [{"atoms": "Hf6–O5", "group": "OH(Hf), which leaves", "length_ang": 2.199, "bond_order": 0.43, "charge": -0.81, "hydrogen_bonds_accepted": 0}, {"atoms": "Hf6–O7", "group": "OH", "length_ang": 2.085, "bond_order": 0.64, "charge": -0.85, "hydrogen_bonds_accepted": 1, "angle_from_the_leaving_atom": 80}, {"atoms": "Hf6–O8", "group": "OH", "length_ang": 2.039, "bond_order": 0.79, "charge": -0.89, "hydrogen_bonds_accepted": 0, "angle_from_the_leaving_atom": 173}, {"atoms": "Hf6–O9", "group": "OH", "length_ang": 2.035, "bond_order": 0.8, "charge": -0.89, "hydrogen_bonds_accepted": 0, "angle_from_the_leaving_atom": 94}, {"atoms": "Hf6–O13", "group": "O(P)", "length_ang": 2.158, "bond_order": 0.51, "charge": -0.98, "hydrogen_bonds_accepted": 0, "angle_from_the_leaving_atom": 81}, {"atoms": "Hf6–O17", "group": "OH", "length_ang": 2.193, "bond_order": 0.44, "charge": -0.82, "hydrogen_bonds_accepted": 2, "angle_from_the_leaving_atom": 86}]}, {"point": "saddle 2", "what": "Between the two ends of its descents, Hf6–O5 breaks and H27 moves from O14 to O5.", "unstable_mode_per_cm": "145i", "that_mode_mostly_changes": ["O5–Hf6"], "free_energy_at_25_C_kJ_per_mol": {"ωB97M-V": -101.9, "PBE0-D3(BJ)": -79.9, "r²SCAN-D4": -98.6, "LC-ωPBE-D3(BJ)": -103.6, "ωB97M-V in C-PCM": -141.8}, "energy_without_thermal_terms_by_ωB97M-V_kJ_per_mol": -168.0, "centre": "Hf6", "centre's_charge": 1.75, "centre's_neighbours": [{"atoms": "Hf6–O5", "group": "OH₂(Hf), which leaves", "length_ang": 2.773, "bond_order": 0.13, "charge": -0.7, "hydrogen_bonds_accepted": 0}, {"atoms": "Hf6–O7", "group": "OH", "length_ang": 2.068, "bond_order": 0.67, "charge": -0.84, "hydrogen_bonds_accepted": 1, "angle_from_the_leaving_atom": 76}, {"atoms": "Hf6–O8", "group": "OH", "length_ang": 2.087, "bond_order": 0.65, "charge": -0.87, "hydrogen_bonds_accepted": 1, "angle_from_the_leaving_atom": 77}, {"atoms": "Hf6–O9", "group": "OH", "length_ang": 2.098, "bond_order": 0.61, "charge": -0.85, "hydrogen_bonds_accepted": 1, "angle_from_the_leaving_atom": 81}, {"atoms": "Hf6–O10", "group": "O(P)", "length_ang": 2.118, "bond_order": 0.58, "charge": -0.98, "hydrogen_bonds_accepted": 0, "angle_from_the_leaving_atom": 78}, {"atoms": "Hf6–O17", "group": "OH", "length_ang": 1.986, "bond_order": 0.91, "charge": -0.84, "hydrogen_bonds_accepted": 0, "angle_from_the_leaving_atom": 177}], "other_changing_bonds": [{"atoms": "O5–H27", "length_ang": 1.055, "bond_order": 0.59}, {"atoms": "O14–H27", "length_ang": 1.458, "bond_order": 0.23}]}, {"point": "the products' complex", "molecules": "HfH₆PO₈⁻ + HfH₈O₆", "free_energy_at_25_C_kJ_per_mol": {"ωB97M-V": -116.5, "PBE0-D3(BJ)": -89.0, "r²SCAN-D4": -107.5, "LC-ωPBE-D3(BJ)": -115.8, "ωB97M-V in C-PCM": -164.9}, "energy_without_thermal_terms_by_ωB97M-V_kJ_per_mol": -182.2, "centre": "Hf6", "centre's_charge": 1.72, "centre's_neighbours": [{"atoms": "Hf6–O5", "group": "OH(Hf), which leaves", "length_ang": 4.29, "bond_order": 0, "charge": -0.84, "hydrogen_bonds_accepted": 1}, {"atoms": "Hf6–O7", "group": "OH", "length_ang": 2.017, "bond_order": 0.84, "charge": -0.87, "hydrogen_bonds_accepted": 0}, {"atoms": "Hf6–O8", "group": "OH", "length_ang": 2.018, "bond_order": 0.82, "charge": -0.88, "hydrogen_bonds_accepted": 0}, {"atoms": "Hf6–O9", "group": "OH", "length_ang": 2.062, "bond_order": 0.68, "charge": -0.87, "hydrogen_bonds_accepted": 1}, {"atoms": "Hf6–O12", "group": "O(P)", "length_ang": 2.264, "bond_order": 0.39, "charge": -1.01, "hydrogen_bonds_accepted": 1}, {"atoms": "Hf6–O13", "group": "O(P)", "length_ang": 2.178, "bond_order": 0.49, "charge": -1.02, "hydrogen_bonds_accepted": 0}, {"atoms": "Hf6–O15", "group": "OH₂", "length_ang": 2.275, "bond_order": 0.35, "charge": -0.72, "hydrogen_bonds_accepted": 0}]}], "barrier": {"at_25_C_kJ_per_mol": {"ωB97M-V": 43.7, "PBE0-D3(BJ)": 37.9, "r²SCAN-D4": 39.1, "LC-ωPBE-D3(BJ)": 43.1, "ωB97M-V in C-PCM": 59.1}, "range_over_the_methods_kJ_per_mol": 21.2, "that_range_as_percent_of_ωB97M-V's_barrier": 48, "by_ωB97M-V_it_runs": "from intermediate 1 to saddle 2", "its_parts_by_ωB97M-V_kJ_per_mol": {"energy_in_a_vacuum": 123.2, "the_continuum": -70.9, "zero_point_energy": -4.9, "thermal_enthalpy": 0.7, "minus_T_times_entropy": -4.4}, "the_same_rise_by_the_structures'_B3LYP-D4_kJ_per_mol": 34.7}, "rates": [{"celsius": 25, "barrier_by_ωB97M-V_kJ_per_mol": 43.7, "log10_of_the_rate_per_second_with_1_mol_per_L_of_etchant": {"ωB97M-V": 5.1, "PBE0-D3(BJ)": 6.2, "r²SCAN-D4": 5.9, "LC-ωPBE-D3(BJ)": 5.2, "ωB97M-V in C-PCM": 2.4}}, {"celsius": 80, "barrier_by_ωB97M-V_kJ_per_mol": 43.2, "log10_of_the_rate_per_second_with_1_mol_per_L_of_etchant": {"ωB97M-V": 6.5, "PBE0-D3(BJ)": 7.3, "r²SCAN-D4": 7.2, "LC-ωPBE-D3(BJ)": 6.6, "ωB97M-V in C-PCM": 4.2}}, {"celsius": 160, "barrier_by_ωB97M-V_kJ_per_mol": 42.7, "log10_of_the_rate_per_second_with_1_mol_per_L_of_etchant": {"ωB97M-V": 7.8, "PBE0-D3(BJ)": 8.5, "r²SCAN-D4": 8.4, "LC-ωPBE-D3(BJ)": 7.9, "ωB97M-V in C-PCM": 6.0}}], "other_minima": [{"point": "intermediate 2", "what": "an intermediate with the bond whole, and a new group other than water on the metal", "molecules": "Hf₂H₁₂PO₁₃⁻ + H₂O", "free_energy_at_25_C_kJ_per_mol": {"ωB97M-V": -129.3, "PBE0-D3(BJ)": -112.6, "r²SCAN-D4": -127.3, "LC-ωPBE-D3(BJ)": -129.7, "ωB97M-V in C-PCM": -175.3}, "energy_without_thermal_terms_by_ωB97M-V_kJ_per_mol": -205.6, "centre": "Hf6", "centre's_charge": 1.67, "centre's_neighbours": [{"atoms": "Hf6–O5", "group": "O(Hf), which leaves", "length_ang": 1.997, "bond_order": 0.85, "charge": -0.85, "hydrogen_bonds_accepted": 0}, {"atoms": "Hf6–O7", "group": "OH", "length_ang": 2.034, "bond_order": 0.78, "charge": -0.9, "hydrogen_bonds_accepted": 0, "angle_from_the_leaving_atom": 99}, {"atoms": "Hf6–O8", "group": "OH", "length_ang": 2.023, "bond_order": 0.82, "charge": -0.88, "hydrogen_bonds_accepted": 0, "angle_from_the_leaving_atom": 97}, {"atoms": "Hf6–O9", "group": "OH₂", "length_ang": 2.32, "bond_order": 0.31, "charge": -0.73, "hydrogen_bonds_accepted": 0, "angle_from_the_leaving_atom": 90}, {"atoms": "Hf6–O14", "group": "O(P)", "length_ang": 2.109, "bond_order": 0.56, "charge": -0.98, "hydrogen_bonds_accepted": 0, "angle_from_the_leaving_atom": 94}, {"atoms": "Hf6–O15", "group": "OH₂", "length_ang": 2.299, "bond_order": 0.33, "charge": -0.72, "hydrogen_bonds_accepted": 0, "angle_from_the_leaving_atom": 171}]}], "ways_into_side_wells": [{"from": "intermediate 1", "to": "intermediate 2", "point": "saddle 3", "what": "Between the two ends of its descents, H19 moves from O5 to O12.", "unstable_mode_per_cm": "1000i", "that_mode_mostly_changes": ["O5–H19", "O12–H19"], "free_energy_at_25_C_kJ_per_mol": {"ωB97M-V": -121.7, "PBE0-D3(BJ)": -94.5, "r²SCAN-D4": -118.5, "LC-ωPBE-D3(BJ)": -121.8, "ωB97M-V in C-PCM": -160.9}, "energy_without_thermal_terms_by_ωB97M-V_kJ_per_mol": -195.4, "centre": "Hf6", "centre's_charge": 1.69, "centre's_neighbours": [{"atoms": "Hf6–O5", "group": "O(Hf), which leaves", "length_ang": 2.144, "bond_order": 0.53, "charge": -0.85, "hydrogen_bonds_accepted": 1}, {"atoms": "Hf6–O7", "group": "OH", "length_ang": 2.095, "bond_order": 0.61, "charge": -0.87, "hydrogen_bonds_accepted": 1, "angle_from_the_leaving_atom": 85}, {"atoms": "Hf6–O8", "group": "OH", "length_ang": 2.019, "bond_order": 0.83, "charge": -0.88, "hydrogen_bonds_accepted": 0, "angle_from_the_leaving_atom": 94}, {"atoms": "Hf6–O9", "group": "OH", "length_ang": 2.036, "bond_order": 0.8, "charge": -0.89, "hydrogen_bonds_accepted": 0, "angle_from_the_leaving_atom": 171}, {"atoms": "Hf6–O14", "group": "O(P)", "length_ang": 2.141, "bond_order": 0.53, "charge": -0.98, "hydrogen_bonds_accepted": 0, "angle_from_the_leaving_atom": 83}, {"atoms": "Hf6–O15", "group": "OH₂", "length_ang": 2.327, "bond_order": 0.3, "charge": -0.73, "hydrogen_bonds_accepted": 0, "angle_from_the_leaving_atom": 88}], "other_changing_bonds": [{"atoms": "O5–H19", "length_ang": 1.237, "bond_order": 0.38}, {"atoms": "O12–H19", "length_ang": 1.199, "bond_order": 0.43}]}], "net_reaction": {"about": "That bond's reaction with the neutral reagent, between separate molecules in the continuum with no explicit water, each at 1 mol/L but for water, which is pure. Against eight measured equilibria, ωB97M-V's net reactions are 28 kJ/mol (109%) too favourable for the four in which HF replaces a borate's OH, and 6 (47%) off on average for the rest.", "smiles": "O=P(O)(O)O + [OH][Hf]([OH])([OH])[O][Hf]([OH])([OH])[OH] >> O=P(O)(O)[O][Hf]([OH])([OH])[OH] + [OH][Hf]([OH])([OH])[OH]", "free_energy_at_25_C_kJ_per_mol": {"ωB97M-V": -20.6, "PBE0-D3(BJ)": -20.7, "r²SCAN-D4": -17.9, "LC-ωPBE-D3(BJ)": -24.4, "CCSD(T)": -14.8, "ωB97M-V in C-PCM": -9.7}, "energy_without_thermal_terms_by_ωB97M-V_kJ_per_mol": -15.7}, "other_saddles_or_held_points": {"about": "These are the structures' own B3LYP-D4 energies, with no thermal terms, above the reactants' complex. None is on the paths above.", "list": [{"between": ["intermediate 1", "an intermediate with the bond whole, and a new group other than water on the metal"], "is_a_saddle": true, "energy_kJ_per_mol": 1.7, "changing_bonds_ang": ["O–H 1.14", "O–H 1.30"]}, {"between": ["intermediate 2", "an intermediate with the bond whole, and a new group other than water on the metal"], "is_a_saddle": true, "energy_kJ_per_mol": 12.2, "changing_bonds_ang": ["O–H 1.34", "O–H 1.11"]}, {"between": ["the products' complex", "an intermediate with the bond whole, and a new group other than water on the metal"], "is_a_saddle": true, "energy_kJ_per_mol": 18.7, "changing_bonds_ang": ["O–Hf 3.09"]}, {"between": ["intermediate 1", "an intermediate with the bond whole, and a new group other than water on the metal"], "is_a_saddle": true, "energy_kJ_per_mol": 21.7, "changing_bonds_ang": ["Hf–O 3.11"]}, {"between": ["the reactants' complex", "intermediate 2"], "is_a_saddle": true, "energy_kJ_per_mol": 22.8, "changing_bonds_ang": ["Hf–O 2.84"]}, {"between": ["the reactants' complex", "an intermediate with the bond whole, and a new group other than water on the metal"], "is_a_saddle": true, "energy_kJ_per_mol": 27.7, "changing_bonds_ang": ["Hf–O 2.85"]}, {"between": ["the products' complex", "an intermediate with the bond whole, and a new group other than water on the metal"], "is_a_saddle": true, "energy_kJ_per_mol": 45.6, "changing_bonds_ang": ["O–Hf 3.22"]}]}, "starts_in_the_search": 9519, "series": ["M(OH)₃–OM(OH)₃, in which what changes is the element M", "Hf(OH)₃ bound to a metal through O, in which what changes is the group that leaves", "Hf(OH)₃–OHf(OH)₃ with each etchant"], "structures_ang": {"the separate cluster": ["O -1.800 1.002 2.934", "Hf -0.548 -0.175 1.911", "O -1.511 -1.560 0.855", "O 0.728 -0.978 3.224", "O 0.408 0.819 0.498", "Hf 0.603 0.547 -1.441", "O 2.437 0.015 -1.981", "O -0.698 -0.933 -1.832", "O 0.066 2.229 -2.377", "H -2.575 1.449 2.565", "H -1.360 -1.530 -0.115", "H 1.362 -1.684 3.034", "H 3.184 -0.222 -1.414", "H -0.691 -1.492 -2.621", "H 0.396 2.512 -3.241"], "the reactants' complex": ["O -1.377 -0.246 2.190", "Hf -2.070 0.473 -1.377", "O -1.834 -1.548 -1.701", "O -3.808 0.622 -2.308", "O -0.195 0.288 -0.304", "Hf 0.630 -0.817 1.314", "O 1.544 0.859 2.041", "O -1.107 1.788 -2.570", "O 2.299 -1.400 0.276", "O 1.620 1.610 -1.688", "P 2.994 1.857 -1.094", "O 3.734 0.449 -0.899", "O 3.915 2.765 -1.843", "O 2.826 2.445 0.388", "O -0.481 -2.505 0.277", "O -2.783 1.058 0.470", "O 0.759 -2.028 2.908", "H -2.017 0.264 1.584", "H -2.557 -2.058 -2.092", "H -4.670 0.684 -2.728", "H 1.955 0.887 2.916", "H -0.995 -3.125 0.815", "H 2.305 -2.219 -0.240", "H 3.171 -0.270 -0.461", "H 0.533 0.772 -0.795", "H -1.061 -2.223 -0.511", "H 2.313 1.849 1.023", "H -3.738 1.145 0.597", "H -0.151 1.917 -2.418", "H 0.138 -2.387 3.553", "H -1.891 -0.907 2.678"], "saddle 1": ["O 1.532 0.654 2.598", "Hf 0.066 1.717 1.502", "O -1.070 2.309 -0.163", "O 1.605 1.233 -0.100", "O -0.758 -0.277 0.912", "Hf -0.037 -2.122 0.146", "O -1.686 -2.221 -1.060", "O -0.397 -3.750 1.238", "O 1.621 -1.623 1.545", "O 0.024 0.787 -4.483", "P -0.383 0.288 -3.131", "O -1.408 1.300 -2.461", "O -1.235 -1.049 -3.366", "O 0.732 -0.024 -2.144", "O 1.280 -2.579 -1.284", "O 0.796 3.573 1.797", "O -1.285 1.833 2.996", "H 2.527 -1.851 1.291", "H -1.217 1.662 -1.509", "H 2.385 0.733 0.186", "H -2.574 -1.989 -0.753", "H -1.125 -4.357 1.040", "H 1.405 0.606 3.556", "H -1.150 3.263 -0.302", "H -1.790 1.089 3.350", "H -1.452 -1.522 -2.502", "H 1.253 0.766 -0.935", "H 1.045 4.245 1.150", "H 1.366 -1.811 -1.886", "H -1.709 -0.183 0.740", "H 1.641 -0.699 2.030"], "intermediate 1": ["O 2.609 2.550 -1.764", "Hf 0.881 1.723 -1.157", "O 0.616 0.293 -2.617", "O -0.242 3.250 -1.833", "O -0.778 0.686 -0.235", "Hf -1.181 -0.612 1.494", "O -0.306 1.011 2.468", "O -1.301 -1.861 3.100", "O -3.111 0.000 1.700", "O -1.118 -1.632 -2.520", "P -1.178 -2.657 -1.308", "O 0.330 -2.984 -0.937", "O -1.788 -1.956 -0.082", "O -1.911 -3.873 -1.761", "O 0.945 2.625 0.925", "O 2.182 0.259 -0.026", "O 0.774 -1.522 1.092", "H 3.533 2.282 -1.686", "H 1.214 0.229 -3.375", "H -1.187 3.372 -1.676", "H 0.023 0.907 3.372", "H -0.579 -2.441 3.378", "H -3.902 -0.497 1.455", "H -0.413 -0.894 -2.505", "H 0.620 -2.450 -0.104", "H 0.549 3.508 0.997", "H 0.465 2.027 1.613", "H 1.671 -0.482 0.475", "H 2.823 0.634 0.598", "H -1.441 0.482 -0.913", "H 1.203 -1.976 1.831"], "saddle 2": ["O 2.260 0.097 1.129", "Hf 0.487 -0.112 2.485", "O -1.296 -0.509 3.330", "O 1.639 -0.757 3.993", "O -0.629 0.245 0.515", "Hf 0.117 -0.399 -2.076", "O 0.461 -2.142 -1.017", "O -1.948 -0.703 -2.100", "O 1.946 0.344 -1.366", "O -0.470 1.627 -2.262", "P -1.588 2.536 -1.647", "O -2.950 1.736 -1.995", "O -1.670 3.892 -2.279", "O -1.414 2.540 -0.123", "O 0.556 1.866 2.814", "O 0.557 -2.172 1.538", "O 0.556 -0.899 -3.948", "H 2.149 0.197 0.101", "H -2.165 -0.399 2.921", "H 1.893 -1.666 4.200", "H 0.838 -2.925 -1.445", "H -2.365 -1.471 -1.686", "H 2.990 -0.525 1.275", "H -2.748 0.749 -2.018", "H -1.442 -0.287 0.494", "H 1.157 2.506 2.412", "H -0.949 1.232 0.322", "H -0.101 -2.804 1.866", "H 0.521 -2.207 0.512", "H 1.432 -0.848 -4.356", "H 2.176 1.259 -1.586"], "the products' complex": ["O -1.181 -1.700 0.742", "Hf -2.351 0.046 0.788", "O -0.328 1.011 1.151", "O -3.185 1.782 1.364", "O -2.099 0.443 -1.209", "Hf 2.182 0.630 -1.412", "O 2.556 0.762 -3.389", "O 3.944 1.461 -0.886", "O 0.930 2.181 -0.884", "O 1.209 -2.557 0.662", "P 2.444 -1.604 0.395", "O 2.005 -0.138 0.711", "O 2.683 -1.474 -1.147", "O 3.620 -2.124 1.156", "O 0.218 -0.297 -2.090", "O -2.173 -0.320 3.087", "O -4.086 -0.990 0.718", "H -1.665 -2.529 0.871", "H 0.459 0.408 1.205", "H -3.100 2.460 2.044", "H 3.422 0.989 -3.754", "H 4.578 1.859 -1.498", "H 0.346 2.561 -1.557", "H -0.027 1.610 0.408", "H 0.261 -2.140 0.653", "H 0.178 -1.254 -2.232", "H -0.694 0.001 -1.758", "H -1.456 -0.911 3.372", "H -2.130 0.456 3.669", "H -4.178 -1.905 0.419", "H -2.381 1.281 -1.600"], "intermediate 2": ["O -2.335 -2.342 2.805", "Hf -2.390 -1.335 1.059", "O -2.696 -0.082 -0.853", "O -4.005 -2.357 0.387", "O -0.616 -1.770 0.333", "Hf 1.233 -1.108 -0.030", "O 1.943 -2.680 -1.108", "O 2.020 -1.611 1.765", "O 0.570 -0.348 -2.119", "O -1.075 2.505 1.089", "P -0.052 2.122 -0.075", "O -0.857 1.700 -1.316", "O 0.837 3.323 -0.293", "O 0.754 0.894 0.428", "O 3.196 -0.065 -0.613", "O -2.554 0.536 1.926", "O 3.325 2.561 -0.894", "H -1.581 -2.415 3.406", "H -3.568 0.329 -0.957", "H -4.299 -2.345 -0.534", "H 2.038 -2.720 -2.069", "H 2.958 -1.523 1.981", "H -0.033 0.445 -1.990", "H -2.011 0.641 -1.041", "H 0.090 -0.985 -2.670", "H 3.754 -0.466 -1.296", "H 3.260 0.933 -0.721", "H -1.660 1.734 1.404", "H -2.585 0.575 2.893", "H 3.926 2.956 -0.245", "H 2.414 2.896 -0.652"], "saddle 3": ["O 3.177 -1.900 0.681", "Hf 0.945 -1.522 0.207", "O 1.380 0.242 1.308", "O 1.802 -0.390 -1.607", "O -0.856 -0.724 -0.265", "Hf -1.502 1.138 -1.109", "O -0.267 0.617 -2.719", "O -3.252 0.399 -1.793", "O -1.872 3.037 -1.742", "O -3.159 1.073 3.201", "P -2.120 0.692 2.201", "O -2.183 -0.805 1.763", "O -0.684 0.922 2.881", "O -2.138 1.530 0.897", "O 0.419 2.111 -0.228", "O 1.165 -3.163 -0.976", "O 0.280 -2.612 1.770", "H 3.579 -1.532 1.485", "H -1.563 -0.870 0.739", "H 1.033 0.033 -2.140", "H -0.098 1.292 -3.391", "H -4.037 0.926 -1.995", "H 3.506 -2.810 0.600", "H 2.238 0.426 1.716", "H -0.473 -2.253 2.267", "H 0.099 0.656 2.309", "H 2.299 -0.943 -2.228", "H 1.691 -3.225 -1.783", "H 1.071 2.361 -0.901", "H 0.887 1.457 0.383", "H -1.371 3.836 -1.532"]}, "run_times": ["search by a learned potential (OrbMol-v2) plus a model of solvation (31 atoms): 734 s on 32 vCPUs (AMD EPYC).", "convergence of saddles, with the descents to their ends, by B3LYP-D4 in C-PCM water, in PySCF, 20 runs (31 atoms): 806 to 3,273 s each on 16 vCPUs (AMD EPYC, Intel Xeon).", "relaxation of the lowest candidates by B3LYP-D4 in C-PCM water, in PySCF, 9 runs (31 atoms): 464 to 1,681 s each on 16 vCPUs (AMD EPYC, Intel Xeon).", "search by a learned potential (OrbMol-v2) plus a model of solvation, 6 runs (14 to 31 atoms): 138 to 2,592 s each on 16 vCPUs (AMD EPYC, Intel Xeon).", "vibrations by B3LYP-D4 in C-PCM water, in PySCF, 7 runs (31 atoms): 1,601 to 3,178 s each on 32 vCPUs (AMD EPYC, Intel Xeon).", "def2-TZVPD single points in PySCF, in four functionals in SMD water, and in ωB97M-V also in C-PCM and a vacuum, 18 runs (31 atoms): 1,404 to 1,970 s each on 8 vCPUs (AMD EPYC, Intel Xeon).", "relaxation of the lowest candidates by B3LYP-D4 in C-PCM water, in PySCF, 2 runs (14 to 15 atoms): 258 to 427 s each on 8 vCPUs (AMD EPYC, Intel Xeon).", "vibrations by B3LYP-D4 in C-PCM water, in PySCF, 3 runs (14 to 16 atoms): 200 to 311 s each on 16 vCPUs (AMD EPYC).", "relaxation of the lowest candidates by B3LYP-D4 in C-PCM water, in PySCF, 3 runs (8 to 16 atoms): 66 to 199 s each on 4 vCPUs (AMD EPYC).", "search by a learned potential (OrbMol-v2) plus a model of solvation, 2 runs (8 to 9 atoms): 161 to 290 s each on 4 vCPUs (AMD EPYC).", "vibrations by B3LYP-D4 in C-PCM water, in PySCF, 2 runs (8 to 9 atoms): 79 to 174 s each on 4 vCPUs (AMD EPYC).", "def2-TZVPD single points in PySCF, in four functionals in SMD water, and in ωB97M-V also in C-PCM and a vacuum, 5 runs (8 to 16 atoms): 140 to 422 s each on 4 vCPUs (AMD EPYC)."]}